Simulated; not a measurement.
{"formula": "NiPt", "space_group": "I4/mmm", "property": "relaxed structure and formation energy", "method": {"name": "r²SCAN", "program": "dft", "known_error": "On magnetic metals in our tests, it missed measured formation enthalpies by 0.08 eV per atom and volumes by 2% on average. Its competing phases and elements may have used one too. Put on one zero, their energies agreed within 0.13 meV per atom in nine of ten, but about one magnetic run in fifty ended in another state."}, "notes": ["A learned potential took the relaxation's first steps, and DFT finished it. No distortion of lower symmetry was looked for, except any that an order of spins or orbitals brings, so the crystal may be unstable against one.", "The values with spin–orbit coupling rest on a further run, with no atom moved and the spins started along c. All the others leave it out.", "The hull is built from a list of measured and predicted phases of these elements, in the same method. Most of those were relaxed by a learned potential and then loosely by DFT, which in a few left the potential's cell as it was.", "In our tests the cohesive energies of 22 transition metals missed by 0.4 eV per atom on average, and a compound carries its elements' errors in proportion.", "The states at the Fermi level are averaged over about 0.1 eV.", "A label such as Ni1 counts that element's sites, in the structure's order.", "The formation energy is relative to ferromagnetic fcc Ni and fcc Pt.", "r²SCAN can give a metal moments that are too large, or that the real one lacks, and can choose the wrong order."], "structure": {"cell": {"a": 3.774, "c": 14.761}, "sites": [["Ni", "4d", 0, 0.5, 0.25], ["Ni", "4e", 0, 0, 0.1337], ["Pt", "4c", 0, 0.5, 0], ["Pt", "4e", 0, 0, 0.3639]], "relaxed_in": "r²SCAN", "before_relaxation": {"source": "a calculated one from the Alexandria database", "space_group": "I4/mmm", "cell": {"a": 3.789, "c": 15.04}, "sites": [["Ni", "4d", 0, 0.5, 0.25], ["Ni", "4e", 0, 0, 0.1333], ["Pt", "4c", 0, 0.5, 0], ["Pt", "4e", 0, 0, 0.3649]]}}, "values": {"formation_energy_eV_per_atom": -0.081, "energy_above_hull_meV_per_atom": 51, "cohesive_energy_eV_per_atom": 5.25, "band_gap_eV": 0.0, "states_at_fermi_level_per_eV_per_atom": 0.83, "unenhanced_sommerfeld_coefficient_mJ_per_K2_per_mol_of_atoms": 1.96, "density_g_per_cm3": 16.03, "volume_Å3_per_atom": 13.14, "magnetic_order": "ferromagnetic", "kind_of_order_is_decided_in_this_method": true, "net_moment_μB_per_formula_unit": 1.19, "formation_energy_with_spin_orbit_eV_per_atom": -0.074, "band_gap_with_spin_orbit_eV": 0.0, "states_at_fermi_level_with_spin_orbit_per_eV_per_atom": 0.87, "dimensions_of_bonding": 3, "is_polar": false, "nearest_neighbours_Å": {"Ni–Pt": 2.53, "Ni–Ni": 2.55, "Pt–Pt": 2.67}, "neighbours": {"Ni1": "4 Pt at 2.53 Å and 8 Ni (4 at 2.55 and 4 at 2.67 Å) [cuboctahedron]", "Ni2": "4 Ni at 2.55 Å and 8 Pt (4 at 2.67 and 4 at 2.73 Å) [cuboctahedron]", "Pt1": "8 Pt (4 at 2.67 and 4 at 2.76 Å) and 4 Ni at 2.73 Å [cuboctahedron]", "Pt2": "8 Ni (4 at 2.53 and 4 at 2.67 Å) and 4 Pt at 2.76 Å [cuboctahedron]"}, "lowest_mixture_of_other_formulas": [{"formula": "Ni4Pt3", "space_group": "Immm", "share_of_atoms": 0.636, "formation_energy_eV_per_atom": -0.113, "structure_is_from": "Alexandria"}, {"formula": "Ni3Pt5", "space_group": "P4/mmm", "share_of_atoms": 0.364, "formation_energy_eV_per_atom": -0.125, "structure_is_from": "Alexandria"}], "energy_above_that_mixture_meV_per_atom": 36}, "measured": ["Measured on Pt0.5Ni0.5 (alloy, disordered fcc, Fm-3m): Sommerfeld coefficient 12.81 mJ/(K²·mol of atoms) (polycrystal, disordered, low-temperature specific heat).", "Measured on Pt0.5Ni0.5 (alloy, disordered fcc, Fm-3m): band gap 0 eV (a metal, no gap).", "Measured on NiPt (P4/mmm): formation enthalpy -19 kJ/mol (298 K, calorimetry).", "Measured on Ni0.5Pt0.5 (alloy, Fm-3m): saturation moment per atom 0.22 μB (average moment per atom).", "Measured on NiPt (disordered, Fm-3m): saturation moment per atom 0.25 μB (disordered, vibrating sample magnetometer)."], "notes_on_the_results": {"notes": ["The crystal lies 51 meV per atom above another structure of this formula, one from the Materials Project in space group P4/mmm. That structure has a formation energy of −0.132 eV per atom and 13.1 Å³ per atom, and is listed with 2 atoms in its primitive cell. On its own mesh of k-points, that structure's gap is zero in r²SCAN. The Materials Project or the COD lists a sample in that space group."]}, "run_times": {"relaxation_and_ground_state": ["The learned potential PET-OMat, first guess at the structure, which DFT may not use (8 atoms): 7 s on 4 vCPUs (Intel Xeon).", "r²SCAN single point, 7 runs (8 atoms): from 11 s (512 k-points, light settings) to 40 s (512 k-points, spin-polarised, light settings) on 4 vCPUs (AMD EPYC), summing to 2.9 min.", "r²SCAN single point, 20 runs (16 atoms, spin-polarised): from 13 s to 35 s (both of those: 256 k-points, light settings) on 16 vCPUs (AMD EPYC), summing to 8.8 min.", "r²SCAN relaxation, 4 runs (spin-polarised): from 16 s (8 atoms, 400 k-points, 5 steps) to 38 s (16 atoms, 486 k-points, 4 steps) on 16 vCPUs (AMD EPYC), summing to 1.9 min.", "r²SCAN single point, 4 runs (8 atoms, 512 k-points, spin-polarised, light settings): 44 s to 5.4 min each on 4 vCPUs (AMD EPYC), summing to 8.3 min.", "r²SCAN single point, 3 runs (16 atoms, 256 k-points, spin-polarised, light settings): 32 s to 4.0 min each on 16 vCPUs (AMD EPYC), summing to 5.8 min.", "r²SCAN single point with band energies (8 atoms, 972 k-points, bands at 184 k-points, spin-polarised): 19 s on 16 vCPUs (AMD EPYC).", "r²SCAN single point with density of states (8 atoms, 243 k-points, 1,944-point k-mesh for the density of states, spin-polarised): 12 s on 16 vCPUs (AMD EPYC).", "r²SCAN+SOC single point with density of states (8 atoms, 243 k-points, 1,944-point k-mesh for the density of states): 91 s on 16 vCPUs (AMD EPYC).", "Together these used 5.7 vCPU-hours."]}}